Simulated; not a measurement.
{"formula": "La3AsS6", "space_group": "Cmc2_1", "property": "orbital make-up of the electronic states", "method": {"name": "r²SCAN+rVV10, with Löwdin's projections of the states", "program": "our DFT code", "known_error": "In our tests on 61 crystals, our DFT code and VASP agreed within 0.05 eV on a centre and 1 point on a share nine times in ten, but another choice of orbitals often changes a share by 10 to 60% of itself, and typically moves a centre by 0.1 eV, or by 0.3 for an early metal's d and 0.7 for a metal's p."}, "notes": ["Our DFT code projects the states on free atoms' orbitals, made orthogonal by Löwdin's method, and our own script averages over energy, so counts and shares are approximate.", "A shell's centre is the mean energy of the middle 80% of its filled states, over all its element's atoms, and its marks are the means around their 10% and 90% points. Its count includes its share of the bonds, so a formally empty shell has one too.", "Energies are from the valence-band top, and states are counted down to −12 eV, or −17 for La 5d, As 4s, As 4p and S 3p. A shell may have gaps between its marks, so its centre is a mean and needn't be a level. Weight in a distant band can pull a mark far out, and the centre too.", "The shares of the highest filled and the lowest empty state are means over any states that are degenerate with them. Those within 0.3 eV can differ, since a flatter band nearby can outweigh that state.", "The rest of the states lies in shells that aren't named, such as most elements' outer s, or in no orbital, as between the atoms. Most metals' empty p shells aren't projected on, so their neighbours' counts and shares take in part of that weight.", "The d shell of La is wide enough to take in part of the neighbours' states, so its weight in the filled states can be too high.", "The f shell of La is empty in the free atom, so its count is mixed in from other states, and its weight in the filled states depends much on the projection.", "r²SCAN puts the empty f levels of La too low, so their share of the lowest empty states can be too high.", "The remaining notes are on the crystal's structure and ground state.", "The gap in r²SCAN+rVV10 is typically 20 to 30% too narrow, by our tests."], "values": {"filled_shells": {"La 5d": {"electrons_per_atom": 1.7, "centre_eV": null, "lower_mark_eV": null, "upper_mark_eV": -1.0}, "La 4f": {"electrons_per_atom": 0.2, "centre_eV": -1.31, "lower_mark_eV": -3.9, "upper_mark_eV": -0.4}, "As 4s": {"electrons_per_atom": 1.8, "centre_eV": -10.29, "lower_mark_eV": -14.3, "upper_mark_eV": -1.6}, "As 4p": {"electrons_per_atom": 2.6, "centre_eV": null, "lower_mark_eV": null, "upper_mark_eV": -1.7}, "S 3p": {"electrons_per_atom": 4.7, "centre_eV": -2.04, "lower_mark_eV": -4.5, "upper_mark_eV": -0.6}}, "shares_within_0.3_eV_of_the_valence_band_top_percent": {"S 3p": 74, "As 4s": 8, "La 5d": 7, "As 4p": 5, "La 4f": 3, "the rest": 3}, "shares_within_0.3_eV_of_the_conduction_band_bottom_percent": {"La 5d": 33, "As 4p": 27, "S 3p": 18, "La 4f": 9, "As 4s": 2, "the rest": 12}, "shares_of_the_highest_filled_state_percent": {"S 3p": 75, "As 4s": 8, "As 4p": 7, "La 5d": 4, "La 4f": 3, "the rest": 3}, "shares_of_the_lowest_empty_state_percent": {"La 5d": 41, "As 4p": 23, "S 3p": 16, "La 4f": 6, "As 4s": 3, "the rest": 11}}, "structure": {"cell": {"a": 11.015, "b": 13.647, "c": 7.196}, "sites": [["La", "4a", 0, 0.103, 0], ["La", "8b", 0.1879, 0.3976, 0.0655], ["As", "4a", 0, 0.3217, 0.6349], ["S", "4a", 0, 0.2792, 0.2089], ["S", "4a", 0, 0.4722, 0.7977], ["S", "8b", 0.1586, 0.2445, 0.7728], ["S", "8b", 0.1621, 0.0202, 0.2825]], "relaxed_in": "r²SCAN+rVV10", "starting_structure": "a calculated one from the Alexandria database"}, "ground_state": {"method": "r²SCAN+rVV10", "program": "our DFT code", "energy_above_hull_meV_per_atom": 69, "magnetic_order": "none"}, "notes_on_the_results": {"notes": ["Part of La 5d lies far down, among the s bands, which pull its lower mark down to −11.6 eV, and can pull its centre too, which comes out at −3.32 eV, so neither is given as a value.", "Part of As 4p lies far down, among the s bands, which pull its lower mark down to −12.3 eV, and can pull its centre too, which comes out at −4.78 eV, so neither is given as a value."]}, "run_times": {"this_property": ["Our DFT code, r²SCAN+rVV10 single point with density of states (20 atoms, 36 k-points, 392-point k-mesh for the density of states): 84 s on 16 vCPUs (AMD EPYC)."]}}